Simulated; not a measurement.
{"formula": "PtTe5", "space_group": "Cmmm", "property": "electric field gradients and quadrupole couplings", "method": {"name": "r²SCAN+rVV10", "program": "dft", "known_error": "These runs use's own PAW data, which differ from the ground state's."}, "notes": ["The gradients are for atoms at rest. Vzz is the tensor's principal value of largest size. A site's number counts its element's sites in the structure's order.", "Spin–orbit coupling is left out, which can move the gradients at and beside Pt and Te. In our tests it moved some heavy elements' by next to nothing, and Bi's in Bi₂Se₃ by over half.", "We haven't compared a gradient at Pt with measurement, so the known error doesn't cover it."], "caution": "Some of these results are doubtful; see the notes after them.", "values": {"sites": {"Pt": {"Vzz_1e21_V_per_m2": 9.71, "asymmetry": 0.37, "Vzz_axis": "along c"}, "Te1": {"Vzz_1e21_V_per_m2": -28.2, "asymmetry": 0.44}, "Te2": {"Vzz_1e21_V_per_m2": 25.8, "asymmetry": 0.3}, "Te3": {"Vzz_1e21_V_per_m2": 17.3, "asymmetry": 0.84}}}, "structure": {"cell": {"a": 4.025, "b": 14.781, "c": 6.042}, "sites": [["Pt", "2a", 0, 0, 0], ["Te", "2d", 0, 0, 0.5], ["Te", "4i", 0, 0.3802, 0], ["Te", "4j", 0, 0.35, 0.5]], "relaxed_in": "r²SCAN+rVV10", "starting_structure": "a calculated one from the Alexandria database"}, "ground_state": {"method": "r²SCAN+rVV10", "program": "dft", "energy_above_hull_meV_per_atom": 80, "magnetic_order": "none"}, "notes_on_the_results": {"notes": ["At Pt, a coarser mesh of k-points changes the gradient by 8%.", "By Löwdin's projections in the DFT code, Pt's d orbitals hold 8.99 electrons, and dxy + dx²−y² − (dxz + dyz)/2 − dz² is −0.25, with z along the axis of Vzz. These counts move charge from anions to cations, so they compare only between sites with like neighbours, and to about 0.03 electron. A positive imbalance makes Vzz more positive, but uneven p orbitals, which aren't counted, often outweigh it.", "The gradient at Pt is what is left of large parts that cancel.", "At Te1, Te2 and Te3, a coarser mesh of k-points may change the gradient by up to a quarter, or by 0.04 × 10²¹ V/m² where it is small.", "Where the asymmetry is near 1, Vzz's sign and axis say little.", "The remaining notes are on the crystal's structure and ground state.", "Another structure of this formula, one from Alexandria in space group P2/m, lies 42 meV per atom below the crystal."]}, "run_times": {"this_property": ["r²SCAN+rVV10 single point with electric field gradients (6 atoms, 2,240 k-points): 3.3 min on 4 vCPUs (Intel Xeon).", "r²SCAN+rVV10 single point with electric field gradients on a coarser k-mesh as a check (6 atoms, 1,280 k-points): 55 s on 4 vCPUs (Intel Xeon).", "r²SCAN+rVV10 single point (6 atoms, 480 k-points): 28 s on 4 vCPUs (AMD EPYC).", "Together these used 19 vCPU-minutes."]}}